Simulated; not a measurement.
{"formula": "BaMg6Zn6", "space_group": "Immm", "property": "plasma frequency and Fermi velocity", "method": {"name": "r²SCAN", "program": "The DFT code and BoltzTraP2 26.3.1", "known_error": "In our tests on 28 metals, its plasma frequencies missed the measured ones by 13% in the median and were mostly too high, most of all in the magnets Fe and FeSn, at 1.7 and 2.6 times the measured."}, "notes": ["BoltzTraP2 interpolated the bands from 2702 irreducible k-points. The sums over the Fermi surface are at 300 K, without spin–orbit coupling. The plasma frequency is Drude's, unscreened. All electrons are taken to have one mean free path λ, which isn't calculated. Correlations that make electrons heavier are left out."], "structure": {"cell": {"a": 5.374, "b": 9.712, "c": 9.814}, "sites": [["Ba", "2a", 0, 0, 0], ["Mg", "4g", 0, 0.3534, 0], ["Mg", "4h", 0, 0.2923, 0.5], ["Mg", "4i", 0, 0, 0.3496], ["Zn", "4j", 0.5, 0, 0.2284], ["Zn", "8k", 0.25, 0.25, 0.25]], "relaxed_in": "r²SCAN", "starting_structure": "a calculated one from the Alexandria database"}, "values": {"plasma_frequency_eV": 4.52, "rms_fermi_velocity_1e5_m_per_s": 6.86, "resistivity_times_mean_free_path_1e-16_ohm_m2": 18.0, "lowest_plasma_frequency_eV": 3.73, "highest_plasma_frequency_eV": 5.55, "resistivity_times_mean_free_path_along_best_axis_1e-16_ohm_m2": 12.9, "resistivity_times_mean_free_path_along_worst_axis_1e-16_ohm_m2": 23.4}, "ground_state": {"method": "r²SCAN", "program": "dft", "energy_above_hull_meV_per_atom": 39, "magnetic_order": "none"}, "notes_on_the_results": {"notes": ["The plasma frequency is 5.55 eV along a, 4.06 along b and 3.73 along c, with a root mean square of 4.52. On their own k-mesh, these sums have 0.33 states per eV and atom at the Fermi level.", "The resistivity times λ is 12.9 × 10⁻¹⁶ Ω m² along a, 21.4 along b and 23.4 along c, with a harmonic mean of 18.0."]}, "run_times": {"this_property": ["r²SCAN single point with band energies, 10 runs (13 atoms, 160 k-points): from 9 s (bands at 59 k-points) to 42 s (bands at 1,351 k-points) on 16 vCPUs (AMD EPYC), summing to 3.8 min.", "BoltzTraP2, band interpolation and Boltzmann transport, 5 runs (13 atoms, 6 bands): from 6 s (59 irreducible k-points) to 42 s (2,702 irreducible k-points) on 4 vCPUs, summing to 86 s.", "Together these used 67 vCPU-minutes."]}}